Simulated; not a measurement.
{"formula": "P2Se5", "space_group": "P2_1/c", "property": "formation and cohesive energy", "units": {"formation energy": "eV per atom", "cohesive energy": "eV per atom"}, "notes": ["The measured volume is a single paper's, mostly at room temperature, and other papers' can differ from it by 1 or 2%.", "These energies are for 0 K, without zero-point motion, and without spin–orbit coupling unless their method names it.", "The starting structure is a measured one from the Crystallography Open Database, with 28 atoms in the primitive cell.", "A method without structure_from relaxed the crystal itself. Its time sums all of its runs on this crystal, with any search of magnetic orders. A method with structure_from starts from that ground state, whose runs its time leaves out, and so does one with relaxed_again_from, which then relaxes the crystal by its own method. Runs on elements and free atoms, which many crystals share, are mostly left out too. Machines differ, so like runs' times can differ severalfold. K-points are counted before symmetry."], "caution": "Some of these results are doubtful; see the notes after them.", "calculated": {"the local density approximation": [{"method": "LDA", "program": "our DFT code", "notes": ["Its PAW files were made for PBE, and in tests two programs' LDA formation energies typically differed by 0.01 eV per atom, and by 0.02 in oxides."], "values": {"formation energy": 0.027}, "volume_above_measured_percent": -13.5, "vCPU_hours": 1.2, "longest_run": "Our DFT code, LDA relaxation (28 atoms, 30 k-points, 8 steps): 84 s on 16 vCPUs (AMD EPYC)"}], "GGAs": [{"method": "AM05", "program": "VASP 6.6.1", "values": {"formation energy": -0.018}, "volume_above_measured_percent": 14.7}, {"method": "BLYP", "program": "our DFT code", "caution": "Some of these results are doubtful; see the notes after them.", "values": {"formation energy": -0.043}, "volume_above_measured_percent": 507.4, "vCPU_hours": 3.4, "longest_run": "Our DFT code, BLYP relaxation (28 atoms, 12 k-points, 27 steps): 9.8 min on 16 vCPUs (Intel Xeon)"}, {"method": "PBE", "program": "VASP 6.6.1", "caution": "Some of these results are doubtful; see the notes after them.", "values": {"formation energy": -0.024}, "volume_above_measured_percent": 21.0}, {"method": "PBE", "program": "our DFT code", "caution": "Some of these results are doubtful; see the notes after them.", "values": {"formation energy": -0.025}, "volume_above_measured_percent": 21.4, "vCPU_hours": 0.87, "longest_run": "Our DFT code, PBE single point with band energies (28 atoms, 12 k-points, bands at 69 k-points): 49 s on 16 vCPUs (Intel Xeon)"}, {"method": "PBEsol", "program": "our DFT code", "values": {"formation energy": 0.011}, "volume_above_measured_percent": -7.1, "vCPU_hours": 0.97, "longest_run": "Our DFT code, PBEsol relaxation (28 atoms, 30 k-points, 6 steps): 59 s on 16 vCPUs (Intel Xeon)"}, {"method": "PBEsol", "program": "VASP 6.6.1", "values": {"formation energy": 0.012}, "volume_above_measured_percent": -7.1}, {"method": "revPBE", "program": "our DFT code", "caution": "Some of these results are doubtful; see the notes after them.", "values": {"formation energy": -0.047}, "volume_above_measured_percent": 131.3, "vCPU_hours": 1.1, "longest_run": "Our DFT code, revPBE relaxation (28 atoms, 12 k-points, 22 steps): 85 s on 16 vCPUs (AMD EPYC)"}, {"method": "RPBE", "program": "our DFT code", "caution": "Some of these results are doubtful; see the notes after them.", "values": {"formation energy": -0.047}, "volume_above_measured_percent": 93.7, "vCPU_hours": 1.1, "longest_run": "Our DFT code, RPBE relaxation (28 atoms, 12 k-points, 16 steps): 1.8 min on 16 vCPUs (Intel Xeon)"}], "GGAs with dispersion forces": [{"method": "BEEF-vdW", "program": "VASP 6.6.1", "values": {"formation energy": -0.022}, "volume_above_measured_percent": 22.6}, {"method": "optB86b-vdW", "program": "VASP 6.6.1", "values": {"formation energy": 0.014}, "volume_above_measured_percent": -4.4}, {"method": "optB88-vdW", "program": "VASP 6.6.1", "values": {"formation energy": 0.011}, "volume_above_measured_percent": -0.8}, {"method": "PBE+D3", "program": "our DFT code", "values": {"formation energy": 0.022}, "volume_above_measured_percent": -7.7, "vCPU_hours": 0.84, "longest_run": "Our DFT code, PBE+D3 relaxation (28 atoms, 30 k-points, 6 steps): 52 s on 16 vCPUs (AMD EPYC)"}, {"method": "rev-vdW-DF2", "program": "VASP 6.6.1", "values": {"formation energy": 0.015}, "volume_above_measured_percent": -4.2}, {"method": "revPBE+D3", "program": "our DFT code", "values": {"formation energy": 0.047}, "volume_above_measured_percent": -13.3, "vCPU_hours": 0.97, "longest_run": "Our DFT code, revPBE+D3 relaxation (28 atoms, 12 k-points, 11 steps): 63 s on 16 vCPUs (AMD EPYC)"}, {"method": "rVV10", "program": "VASP 6.6.1", "values": {"formation energy": 0.021}, "volume_above_measured_percent": -0.2}, {"method": "vdW-DF-cx", "program": "VASP 6.6.1", "values": {"formation energy": 0.021}, "volume_above_measured_percent": -7.9}, {"method": "vdW-DF2", "program": "VASP 6.6.1", "values": {"formation energy": 0.007}, "volume_above_measured_percent": 14.3}, {"method": "vdW-DF3-opt2", "program": "VASP 6.6.1", "values": {"formation energy": 0.02}, "volume_above_measured_percent": -6.0}], "meta-GGAs": [{"method": "LAK", "program": "VASP 6.6.1", "values": {"formation energy": -0.027}, "volume_above_measured_percent": 11.5}, {"method": "MS2", "program": "VASP 6.6.1", "values": {"formation energy": -0.025}, "volume_above_measured_percent": 8.8}, {"method": "OFR2", "program": "VASP 6.6.1", "notes": ["In our tests this functional took one or more elements, which it isn't run on, to energies that seem too low by over 0.1 eV per atom. A compound could do the same."], "values": {"formation energy": -0.013}, "volume_above_measured_percent": -2.0}, {"method": "revTPSS", "program": "VASP 6.6.1", "notes": ["In our tests this functional took one or more elements, which it isn't run on, to energies that seem too low by over 0.1 eV per atom. A compound could do the same."], "values": {"formation energy": -0.027}, "volume_above_measured_percent": 4.5}, {"method": "r²SCAN", "program": "our DFT code", "values": {"formation energy": -0.039, "cohesive energy": 2.81}, "volume_above_measured_percent": 8.1, "vCPU_hours": 1.2, "longest_run": "Our DFT code, r²SCAN relaxation (28 atoms, 54 k-points, 2 steps): 67 s on 16 vCPUs (AMD EPYC)"}, {"method": "r²SCAN", "program": "VASP 6.6.1", "values": {"formation energy": -0.039, "cohesive energy": 2.82}, "volume_above_measured_percent": 7.9}, {"method": "r²SCAN", "program": "ABINIT 10.8.3", "values": {"formation energy": -0.037}, "volume_above_measured_percent": 7.8}, {"method": "r²SCAN+D3", "program": "our DFT code", "values": {"formation energy": -0.025}, "volume_above_measured_percent": -0.6, "vCPU_hours": 0.8, "longest_run": "Our DFT code, r²SCAN+D3 relaxation (28 atoms, 54 k-points, 2 steps): 62 s on 16 vCPUs (AMD EPYC)"}, {"method": "r²SCAN+D4", "program": "our DFT code", "values": {"formation energy": -0.028}, "volume_above_measured_percent": 0.9, "vCPU_hours": 0.65, "H100_GPU_hours": 0.00093, "longest_run": "Our DFT code, r²SCAN+D4 single point with band energies (28 atoms, 16 k-points, bands at 20 k-points): 3.4 min on 4 vCPUs (AMD EPYC 7R43)"}, {"method": "r²SCAN+rVV10", "program": "our DFT code", "values": {"formation energy": -0.026, "cohesive energy": 2.97}, "volume_above_measured_percent": -0.8, "vCPU_hours": 0.64, "H100_GPU_hours": 0.00089, "longest_run": "Our DFT code, r²SCAN+rVV10 single point (28 atoms, 12 k-points, spin-polarised): 3.0 min on 4 vCPUs (AMD EPYC 7R43)"}, {"method": "r²SCAN-L", "program": "VASP 6.6.1", "notes": ["In our tests this functional took one or more elements, which it isn't run on, to energies that seem too low by over 0.1 eV per atom. A compound could do the same."], "values": {"formation energy": -0.029}, "volume_above_measured_percent": 6.6}, {"method": "SCAN", "program": "VASP 6.6.1", "values": {"formation energy": -0.028}, "volume_above_measured_percent": 5.2}], "hybrid functionals": [{"method": "B3LYP", "program": "our DFT code", "caution": "Some of these results are doubtful; see the notes after them.", "values": {"formation energy": -0.059}, "volume_above_measured_percent": 201.0, "vCPU_hours": 10, "longest_run": "Our DFT code, B3LYP relaxation (28 atoms, 10 k-points, 22 steps): 13 min on 32 vCPUs (AMD EPYC)"}, {"method": "HSE06", "program": "our DFT code", "caution": "Some of these results are doubtful; see the notes after them.", "values": {"formation energy": -0.052}, "volume_above_measured_percent": 22.2, "vCPU_hours": 5.1, "longest_run": "Our DFT code, HSE06 relaxation (28 atoms, 10 k-points, 9 steps): 6.7 min on 32 vCPUs (AMD EPYC)"}, {"method": "HSE06", "program": "VASP 6.6.1", "caution": "Some of these results are doubtful; see the notes after them.", "values": {"formation energy": -0.055}, "volume_above_measured_percent": 22.1}, {"method": "HSE06+D3", "program": "our DFT code", "values": {"formation energy": -0.014}, "volume_above_measured_percent": -8.2, "vCPU_hours": 2.2, "H100_GPU_hours": 0.00089, "longest_run": "Our DFT code, r²SCAN+rVV10 single point (28 atoms, 12 k-points, spin-polarised): 3.0 min on 4 vCPUs (AMD EPYC 7R43)"}, {"method": "HSEsol", "program": "our DFT code", "values": {"formation energy": -0.038}, "volume_above_measured_percent": -0.1, "vCPU_hours": 11, "longest_run": "Our DFT code, HSEsol relaxation (28 atoms, 10 k-points, 6 steps): 15 min on 32 vCPUs (AMD EPYC)"}, {"method": "PBE0", "program": "our DFT code", "caution": "Some of these results are doubtful; see the notes after them.", "values": {"formation energy": -0.054}, "volume_above_measured_percent": 22.0, "vCPU_hours": 2.9, "longest_run": "Our DFT code, PBE0 relaxation (28 atoms, 10 k-points, 10 steps): 2.3 min on 32 vCPUs (AMD EPYC)"}, {"method": "r²SCAN0", "program": "our DFT code", "values": {"formation energy": -0.062}, "volume_above_measured_percent": 10.0, "vCPU_hours": 2.8, "longest_run": "Our DFT code, r²SCAN0 relaxation (28 atoms, 10 k-points, 8 steps): 2.2 min on 32 vCPUs (AMD EPYC)"}, {"method": "r²SCANh", "program": "our DFT code", "values": {"formation energy": -0.05}, "volume_above_measured_percent": 9.0, "vCPU_hours": 2.7, "longest_run": "Our DFT code, r²SCANh relaxation (28 atoms, 10 k-points, 6 steps): 2.1 min on 32 vCPUs (AMD EPYC)"}]}, "notes_on_the_results": {"notes_on_several_methods": [{"methods": "all", "note": "Its formation energy is from black P (space group Cmce; measured enthalpies usually start from red P or else from white P, which lies higher) and trigonal Se (space group P3_121)."}, {"methods": ["BLYP", "revPBE", "RPBE", "B3LYP"], "note": "Its relaxation moved far from the starting structure, so its bonding may differ from the real crystal's."}, {"methods": ["BLYP", "PBE", "revPBE", "RPBE", "B3LYP", "HSE06", "PBE0"], "note": "Its layers, chains or molecules are all but unbound in this functional, so its volume probably depends on where the relaxation stopped."}]}}